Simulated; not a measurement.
{"formula": "La5Pd2Ge", "space_group": "I4/mcm", "property": "magnetic ground state among collinear orders", "method": {"name": "r²SCAN", "program": "dft", "known_error": "On metals with no moment on V to Ni or in an f shell in our tests, it told rightly whether a magnet has a net moment or is an antiferromagnet in 4 of 7, gave moments to 7 of 18 that have no magnetic order, and made weak magnets' moments several times too large. Its competing phases and elements may have used any of our builds. Put on one zero, their energies agreed within 0.13 meV per atom in nine of ten, but about one magnetic run in fifty ended in another state."}, "notes": ["The moments are spins alone, and a site's is that within a sphere whose radius is about 0.4 of its atom's shortest bond.", "A label such as La1 counts that element's sites, in the structure's order.", "The polarisation is averaged over about 0.1 eV."], "caution": "Some of these results are doubtful; see the notes after them.", "values": {"magnetic_order": "ferromagnetic", "kind_of_order_is_decided_in_this_method": false, "net_moment_μB_per_formula_unit": 0.38, "magnetisation_T": 0.02, "site_moments_μB": {"La1": -0.04, "La2": 0.04}, "spin_polarisation_at_fermi_level_percent": 11, "list_of_orders": [{"order": "parallel spins", "energy_meV_per_magnetic_atom": -0.8}, {"order": "no moments", "energy_meV_per_magnetic_atom": 0}]}, "structure": {"cell": {"a": 8.188, "c": 13.486}, "sites": [["La", "4c", 0, 0, 0], ["La", "16l", 0.1626, 0.6626, 0.1454], ["Pd", "8h", 0.37, 0.87, 0], ["Ge", "4a", 0, 0, 0.25]], "relaxed_in": "r²SCAN", "starting_structure": "a calculated one from the Alexandria database"}, "ground_state": {"method": "r²SCAN", "program": "dft", "energy_above_hull_meV_per_atom": 44}, "notes_on_the_results": {"notes": ["By their coarse meshes of k-points, the list's energies can be several meV off.", "The magnetic order is undecided, since the lowest states are too close to rank with confidence. One of them has no moments, and the values are for another. DFT often gives a metal weak moments that the real one lacks, so this one's may not be real.", "This is the lowest state found from eight collinear starts. The list's distances and energies, per La, are from rougher runs with fewer k-points, on the structure relaxed from parallel spins. With the full k-points, and relaxed only where that promised a gain, the best other state lies 0.4 meV per La higher."]}}